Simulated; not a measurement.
{"material": "amorphous Si₅₄B₄₆ oxynitride with 39% N", "family": "silicate glasses and oxynitrides", "design": {"base": "Si", "second": "B", "second_percent": 46, "third": null, "third_percent": 0, "fourth": null, "fourth_percent": 0, "nitrogen": 39}, "nominal_atomic_percent": {"B": 18.54, "N": 23.28, "O": 36.41, "Si": 21.76}, "method": "One cell of this glass, which learned potentials quenched from the melt and DFT then relaxed. One cell's values scatter about the glass's. Springs kept the hot anions from pairing. So fast a quench leaves more disorder than a real glass has, and the composition may really crystallise or unmix. VASP then calculated the cells in r²SCAN+rVV10 at one k-point, without spin. A cell counts as relaxed if no force is over 0.15 eV/Å. A learned potential proposes how the ions follow a strain or a field, and directions in which it slides are pinned. That can leave one cell's modulus a fifth too high. The moduli are Voigt's averages, an upper bound. Neighbours are counted within 1.32 times the cation's usual distance to its three nearest anions, and their means are over the cations. The mean bond length averages each kind of bond's median. The formation energy is from the elements' crystals and molecules, whose runs had their own cutoff and k-meshes, with no correction. The electrons' responses are plain r²SCAN's. The spectrum is of independent electrons on a finer mesh, with the empty bands raised by HSE06's shift. Tauc's line is fitted where α is 30,000 to 200,000 per cm, and no gap is given where it ends well below the cells' lowest transitions. The index is at 633 nm, from ε∞ in a finite field, with that spectrum's dispersion.", "check_against_measurements": {"summary": "Against measurements on dense films and bulk glasses of oxides and oxynitrides, this method's mean error, and its root-mean-square error in a change, were: density 1% low and 5% (45 cases); Young's modulus 18% low and 21% (29 cases); index 1% high and 3% (34 cases); dielectric constant κ 3% low and 37% (76 cases); Tauc gap 13% low and 23% (31 cases, and 1 with no value). Over amorphous materials of all sorts, they were 1% high and 2% for 50 bond lengths, and 1% high and 13% for 53 coordination numbers. No formation energy or thermal conductivity was compared.", "properties": {"density": {"bar": "met", "least_change_taken_as_resolved": "12%"}, "Young's modulus": {"bar": "missed, with an error in a change of 21% (23% among films), against a bar of 11% and 64% for predicting no change", "least_change_taken_as_resolved": "26%"}, "refractive index": {"bar": "missed, with an error in a change of 4.1% among films, against a bar of 3.5% and 19% for predicting no change", "least_change_taken_as_resolved": "7%"}, "dielectric constant κ": {"bar": "missed, with an error in a change of 37% (45% among films), against a bar of 15% and 90% for predicting no change", "least_change_taken_as_resolved": "45%"}, "Tauc gap": {"bar": "missed, with an error in a change of 23%, against a bar of 9% and 39% for predicting no change", "least_change_taken_as_resolved": "26%"}, "mean bond length": {"bar": "missed, with an error in a change of 2.7% among films, against a bar of 2% and 22% for predicting no change", "least_change_taken_as_resolved": "4%"}, "mean coordination number": {"bar": "missed, with an error in a change of 13% (15% among films), against a bar of 10% and 69% for predicting no change", "least_change_taken_as_resolved": "17%"}}}, "caution": "Some of these results are doubtful; see the notes after them.", "atoms_in_the_cell": {"B": 18, "N": 24, "O": 37, "Si": 23}, "density_g_per_cm3": 2.306, "youngs_modulus_gpa": 80.919, "mean_coordination": 3.537, "mean_bond_length_angstrom": 1.58, "formation_energy_ev_per_atom": -2.03, "bulk_modulus_gpa": 53.598, "shear_modulus_gpa": 32.41, "failures": [], "structure_from_the_learned_potential": {"cubic_cell_side_angstrom": 10.851, "positions_angstrom": {"B": [[6.522, 2.384, 0.892], [8.645, 1.009, 8.831], [0.239, 8.961, 1.646], [0.193, 1.313, 8.147], [9.697, 3.119, 8.474], [1.502, 0.278, 1.965], [5.712, 1.322, 4.284], [7.937, 6.326, 5.925], [9.434, 7.941, 5.77], [10.515, 5.244, 7.97], [10.355, 1.886, 4.89], [4.069, 0.28, 8.719], [6.252, 8.179, 6.045], [4.882, 3.76, 0.27], [8.794, 2.758, 10.695], [9.636, 6.002, 4.382], [10.759, 3.958, 3.713], [9.869, 10.189, 4.85]], "N": [[7.435, 0.245, 8.989], [6.417, 0.915, 0.88], [9.872, 0.479, 8.175], [8.588, 5.307, 5.096], [4.064, 4.923, 0.225], [9.027, 8.843, 8.608], [4.902, 0.414, 3.534], [8.716, 2.414, 9.276], [4.334, 6.75, 4.325], [6.517, 9.075, 10.087], [10.661, 5.391, 3.593], [2.795, 0.064, 5.745], [4.685, 7.084, 9.128], [9.483, 4.251, 7.584], [6.201, 8.731, 7.414], [6.624, 6.784, 5.698], [10.246, 3.257, 4.896], [10.373, 0.635, 5.003], [3.586, 9.851, 8.232], [8.848, 7.058, 6.749], [3.268, 8.023, 6.623], [9.635, 9.335, 5.984], [3.851, 1.552, 8.038], [3.417, 4.438, 8.406]], "O": [[6.885, 1.552, 3.568], [9.578, 9.705, 3.613], [0.145, 2.637, 8.486], [1.611, 3.778, 0.525], [10.165, 6.243, 8.851], [0.373, 7.68, 2.119], [1.674, 7.155, 4.447], [5.497, 3.203, 1.359], [9.837, 9.357, 1.192], [6.468, 5.831, 3.052], [7.368, 10.021, 2.45], [1.372, 0.851, 7.692], [5.753, 3.455, 7.515], [2.121, 5.781, 2.162], [9.728, 7.366, 4.554], [7.693, 2.994, 0.598], [7.48, 6.726, 9.141], [5.183, 3.076, 9.955], [5.51, 8.215, 2.405], [0.893, 9.252, 7.467], [5.754, 8.926, 5.008], [9.999, 2.975, 0.444], [2.245, 0.63, 3.06], [4.767, 0.307, 9.884], [5.421, 1.829, 5.499], [0.991, 1.229, 1.123], [6.317, 6.623, 0.539], [2.872, 5.348, 5.906], [5.672, 4.327, 5.033], [3.388, 9.162, 3.755], [2.193, 6.175, 10.252], [8.133, 7.653, 2.25], [1.306, 9.8, 1.694], [2.284, 2.948, 6.375], [0.936, 5.14, 7.537], [7.786, 2.906, 6.015], [0.46, 3.151, 2.778]], "Si": [[6.351, 0.395, 2.495], [6.28, 10.813, 10.301], [1.018, 6.554, 3.077], [3.649, 5.737, 9.571], [9.04, 3.921, 5.948], [6.633, 7.075, 2.043], [8.722, 9.166, 2.372], [4.479, 8.376, 7.919], [4.757, 8.32, 3.826], [0.549, 2.784, 1.21], [3.313, 10.76, 4.064], [2.988, 6.85, 5.365], [7.375, 9.403, 8.594], [2.427, 5.167, 0.705], [2.321, 4.43, 7.092], [4.514, 3.089, 8.486], [6.193, 3.159, 6.017], [8.877, 7.153, 8.434], [2.632, 1.428, 6.831], [2.444, 9.557, 6.943], [5.756, 5.833, 4.512], [10.15, 9.715, 7.593], [6.209, 7.382, 9.975]]}}, "structure_relaxed_by_dft": {"cubic_cell_side_angstrom": 10.84, "positions_angstrom": {"B": [[6.492, 2.365, 0.909], [8.634, 1.027, 8.816], [0.241, 8.959, 1.63], [0.211, 1.319, 8.155], [9.722, 3.121, 8.48], [1.501, 0.289, 1.945], [5.715, 1.301, 4.306], [7.907, 6.298, 5.943], [9.384, 7.957, 5.757], [10.522, 5.254, 7.946], [10.365, 1.875, 4.863], [4.066, 0.278, 8.711], [6.243, 8.142, 6.044], [4.876, 3.77, 0.292], [8.778, 2.769, 10.684], [9.593, 6.002, 4.385], [10.742, 3.964, 3.701], [9.887, 10.191, 4.832]], "N": [[7.437, 0.248, 8.998], [6.377, 0.899, 0.899], [9.865, 0.504, 8.147], [8.571, 5.291, 5.113], [4.057, 4.932, 0.235], [9.026, 8.851, 8.601], [4.9, 0.396, 3.552], [8.728, 2.422, 9.268], [4.317, 6.726, 4.3], [6.511, 9.057, 10.075], [10.63, 5.397, 3.602], [2.79, 0.062, 5.735], [4.681, 7.075, 9.114], [9.5, 4.244, 7.58], [6.186, 8.729, 7.4], [6.581, 6.726, 5.74], [10.229, 3.247, 4.875], [10.455, 0.622, 4.99], [3.579, 9.845, 8.218], [8.802, 7.08, 6.739], [3.261, 8.018, 6.611], [9.601, 9.352, 5.969], [3.853, 1.553, 8.035], [3.4, 4.424, 8.414]], "O": [[6.886, 1.541, 3.575], [9.607, 9.713, 3.586], [0.182, 2.644, 8.513], [1.62, 3.782, 0.501], [10.159, 6.249, 8.83], [0.37, 7.686, 2.124], [1.655, 7.147, 4.453], [5.477, 3.2, 1.38], [9.826, 9.351, 1.169], [6.476, 5.832, 3.065], [7.371, 10.006, 2.461], [1.394, 0.842, 7.712], [5.739, 3.469, 7.51], [2.097, 5.771, 2.167], [9.646, 7.375, 4.529], [7.67, 2.944, 0.601], [7.48, 6.719, 9.131], [5.183, 3.09, 9.958], [5.499, 8.2, 2.378], [0.883, 9.246, 7.451], [5.762, 8.877, 4.981], [9.979, 3.027, 0.451], [2.253, 0.629, 3.04], [4.769, 0.299, 9.871], [5.428, 1.796, 5.528], [0.986, 1.248, 1.109], [6.32, 6.594, 0.533], [2.898, 5.337, 5.902], [5.682, 4.286, 5.009], [3.381, 9.143, 3.743], [2.189, 6.191, 10.246], [8.131, 7.646, 2.228], [1.307, 9.8, 1.665], [2.28, 2.944, 6.372], [0.951, 5.165, 7.502], [7.788, 2.874, 6.045], [0.475, 3.174, 2.762]], "Si": [[6.34, 0.379, 2.509], [6.278, 10.793, 10.301], [0.994, 6.548, 3.081], [3.64, 5.735, 9.563], [9.038, 3.902, 5.952], [6.632, 7.061, 2.035], [8.727, 9.156, 2.368], [4.469, 8.372, 7.908], [4.749, 8.296, 3.803], [0.547, 2.805, 1.193], [3.305, 10.742, 4.057], [2.983, 6.841, 5.354], [7.364, 9.399, 8.577], [2.424, 5.177, 0.706], [2.326, 4.428, 7.084], [4.511, 3.087, 8.49], [6.195, 3.138, 6.022], [8.872, 7.164, 8.422], [2.635, 1.425, 6.827], [2.434, 9.549, 6.933], [5.737, 5.808, 4.514], [10.131, 9.726, 7.571], [6.206, 7.364, 9.963]]}}, "notes_on_the_results": {"known_limit": "Over the 6 cells of amorphous Si₅₄B₄₆ oxynitride with 39% N, 8 of the 111 B atoms have only two neighbours. The learned potential's fast quench often leaves such atoms, so boron's coordination here, and the properties that depend on it, needn't be a real glass's."}, "run_times": ["melt and quench on the learned potential PET-MAD-S 1.6 (with VASP's single points, to correct its pressure), 5 runs (99 to 102 atoms): 2,844 to 7,514 s each on 4 vCPUs (AMD EPYC, Intel Xeon).", "r²SCAN+rVV10 relaxation in VASP, 6 runs (97 to 102 atoms): 177 to 401 s each on 16 vCPUs (AMD EPYC, Intel Xeon).", "r²SCAN response to a field in VASP, 4 runs (97 to 102 atoms): 902 to 1,604 s each on 16 vCPUs (AMD EPYC).", "r²SCAN response to a field in VASP (again, by damped steps, as the Born charges had missed their sum rule), 2 runs (99 to 102 atoms): 2,231 to 2,443 s each on 16 vCPUs (AMD EPYC).", "r²SCAN+rVV10 force constants in VASP, 4 runs (97 to 102 atoms): 377 to 909 s each on 16 vCPUs (AMD EPYC, Intel Xeon).", "r²SCAN+rVV10 elastic constants in VASP, 6 runs (97 to 102 atoms): 676 to 924 s each on 16 vCPUs (AMD EPYC, Intel Xeon).", "HSE06 levels in VASP, 4 runs (97 to 102 atoms): 93 to 109 s each on 16 vCPUs (AMD EPYC, Intel Xeon).", "r²SCAN optical spectrum in VASP, 4 runs (97 to 102 atoms): 452 to 1,156 s each on 16 vCPUs (AMD EPYC).", "melt and quench on the learned potential PET-MAD-S 1.6 (97 atoms): 3,846 s on 4 vCPUs (Intel Xeon)."]}